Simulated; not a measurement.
{"formula": "Sr3IrO6", "space_group": "P2_1/c", "property": "surface energy and band edges", "of": {"face": "(1 0 -1)", "termination": "O, with O at 0.58 Å beneath it as cut"}, "method": {"name": "r²SCAN on a slab, with HSE06 for the band edges that are marked so", "program": "dft", "known_error": "Magnets with a gap are untested, and on ten faces of other crystals ionisation energies were on average 0.8 eV too low in r²SCAN and 0.4 eV off in HSE06, and up to 1.7 and 1.1 too low."}, "notes": ["The slab was started in the crystal's magnetic order, and no other was tried at the face.", "The band edges are the crystal's own, and leave out the face's states in the gap.", "The moments are sizes, for each element's outermost atoms, however deep those lie. Each is within a sphere whose radius is about 0.4 of its atom's shortest bond, so a change in that bond at the face changes the value by that alone.", "The cut isn't flat, but goes round some atoms.", "The cut breaks 23.8 Sr–O (2.41 to 2.94 Å) bonds per nm², for the two new faces together.", "The slab's atoms weren't shaken in DFT, so any distortion that orders the orbitals at the face may have been missed. In our tests with a U on six faces whose ions have a choice of orbitals, shaking lowered two surface energies, by 12 and 23%.", "The slab is bare and stoichiometric. A learned potential (PET-OMat) chose its cut and starting positions, from which r²SCAN relaxed it, with its middle held. A reconstruction may have been missed.", "The remaining notes are on the crystal's structure and ground state.", "With spin–orbit coupling a gap in r²SCAN is usually too narrow, so it needn't be nearer the real one than the gap without.", "The magnetic orders were compared without spin–orbit coupling, which is strong on Ir, and can change which is lowest.", "r²SCAN can choose the wrong magnetic order, or give one to a crystal that really has none."], "caution": "Some of these results are doubtful; see the notes after them.", "values": {"surface_energy_J_per_m2": 1.18, "ionisation_energy_eV": 5.1, "electron_affinity_eV": 4.32, "ionisation_energy_hse06_eV": 6.08, "electron_affinity_hse06_eV": 4.12, "gap_at_face_eV": 0.22, "filled_surface_states_above_valence_top_eV": 0.56, "tensile_surface_stress_averaged_over_directions_N_per_m": -0.3, "outer_atoms_move_out_from_slab_middle_A": {"O": -0.16}, "moment_within_spheres_of_topmost_atoms_μB": {"Ir": 1.01}, "their_moment_within_spheres_in_the_crystal_μB": {"Ir": 1.19}}, "structure": {"cell": {"a": 5.817, "b": 6.055, "c": 10.133, "beta": 124.63}, "sites": [["Sr", "2a", 0, 0, 0], ["Sr", "4e", 0.263, 0.0536, 0.7477], ["Ir", "2d", 0.5, 0, 0.5], ["O", "4e", 0.1819, 0.0416, 0.2812], ["O", "4e", 0.2764, 0.6765, 0.0455], ["O", "4e", 0.3919, 0.2355, 0.0608]], "relaxed_in": "r²SCAN", "starting_structure": "a calculated one from the Open Quantum Materials Database", "slab": {"atoms": 60, "thickness_A": 17.5, "surface_cell": {"a": 6.05, "b": 8.34, "gamma": 90.0}}}, "ground_state": {"method": "r²SCAN", "program": "dft", "energy_above_hull_meV_per_atom": 14, "magnetic_order": "antiferromagnetic"}, "notes_on_the_results": {"notes": ["The surface stress isn't converged with thickness: a thinner slab gives 0.0 N/m.", "The values leave out spin–orbit coupling, which takes the crystal's gap from 0.78 to 0.66 eV, and can move both band edges.", "Another cut of this face gives 1.2 J/m².", "The remaining notes are on the crystal's structure and ground state.", "The crystal lies 14 meV per atom above another structure of this formula, one built by analogy with a form of Sr₃WO₆, in space group P1.", "Without a U, the gap in r²SCAN of a compound with moments on an open d shell can be several times too narrow."]}, "run_times": {"this_property": ["The learned potential PET-OMat, first guess at the structure, which DFT may not use (20 atoms): 10 s on 4 vCPUs (AMD EPYC).", "The learned potential PET-OMat, screening and relaxations of candidate slabs, 3 runs (at most 96 atoms): from 2.1 min (1 face) to 10 min (14 faces) on 16 vCPUs (AMD EPYC), summing to 15 min.", "r²SCAN single point, 16 runs (spin-polarised): from 20 s (20 atoms, 120 k-points) to 2.5 min (60 atoms, 25 k-points, cell with vacuum) on 16 vCPUs (AMD EPYC), summing to 21 min.", "r²SCAN single point, 2 runs (20 atoms, spin-polarised): 3 s (120 k-points) and 3 s (5×5×5 k-mesh) on one H100 GPU.", "r²SCAN single point (40 atoms, 25 k-points, spin-polarised, cell with vacuum): 7.6 min on 4 vCPUs (Intel Xeon Platinum 8259CL).", "r²SCAN relaxation in a fixed cell, 9 runs (spin-polarised, cell with vacuum): from 94 s (40 atoms, 12 k-points, 6 steps) to 3.4 min (60 atoms, 12 k-points, 8 steps) on 16 vCPUs, summing to 20 min.", "r²SCAN relaxation in a fixed cell (40 atoms, 12 k-points, spin-polarised, cell with vacuum, 6 steps): 6 s on one H100 GPU.", "r²SCAN single point with band energies, 7 runs (spin-polarised): from 10 s (20 atoms, 24 k-points, bands at 1 k-point) to 4.4 min (60 atoms, 25 k-points, bands at 29 k-points, cell with vacuum) on 16 vCPUs (AMD EPYC), summing to 19 min.", "HSE06 single point with band energies (20 atoms, 24 k-points, bands at 5 k-points, spin-polarised): 46 s on 16 vCPUs (AMD EPYC).", "HSE06 single point, 5 runs (40 atoms, spin-polarised, cell with vacuum): from 23 min to 30 min (both of those: 6 k-points) on 16 vCPUs (AMD EPYC), summing to 2.1 h.", "Together these used 54 vCPU-hours and 12 s of an H100.", "These runs were for 5 cuts of its faces together."]}}